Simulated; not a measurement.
{"formula": "C14H12Br2S3", "space_group": "P2_12_12", "property": "electric field gradients and quadrupole couplings", "method": {"name": "r²SCAN+rVV10", "program": "dft", "known_error": "In our tests on 74 crystals, 83 quadrupole couplings of various elements lay typically 10% from the measured ones, and within 25% four times in five, though small ones can be far off."}, "notes": ["The gradients are for atoms at rest. Vzz is the tensor's principal value of largest size. A coupling is the size of eQVzz/h, for the isotope's tabulated quadrupole moment Q (Stone, IAEA, INDC(NDS)-0833, 2021). A site's number counts its element's sites in the structure's order.", "Our tests had no ²H. Where water or a CH₃, NH₃ or NH₄ group turns, a measured coupling is an average, and can be far smaller.", "The remaining notes are on the crystal's structure and ground state.", "In a crystal of molecules, the gap in r²SCAN+rVV10 was typically 35 to 45% narrower than by G₀W₀ in our tests."], "caution": "Some of these results are doubtful; see the notes after them.", "structure": {"cell": {"a": 12.563, "b": 13.028, "c": 4.665}, "sites": [["C", "4c", 0.0854, 0.1635, 0.1629], ["C", "4c", 0.1691, 0.1843, 0.9457], ["C", "4c", 0.1725, 0.7138, 0.4715], ["C", "4c", 0.1772, 0.2758, 0.7916], ["C", "4c", 0.1779, 0.6217, 0.3218], ["C", "4c", 0.2438, 0.1077, 0.8843], ["C", "4c", 0.245, 0.7918, 0.4143], ["H", "4c", 0.0621, 0.2319, 0.2826], ["H", "4c", 0.1115, 0.1047, 0.314], ["H", "4c", 0.1123, 0.7258, 0.6342], ["H", "4c", 0.1212, 0.561, 0.3659], ["H", "4c", 0.2406, 0.8642, 0.5284], ["H", "4c", 0.24, 0.0366, 1.005], ["S", "2a", 0, 0, 0.749], ["S", "4c", 0.0417, 0.8802, 0.0077], ["Br", "4c", 0.0778, 0.3839, 0.8621]], "relaxed_in": "r²SCAN+rVV10", "starting_structure": "a measured one from the Crystallography Open Database"}, "values": {"sites": {"C1": {"Vzz_1e21_V_per_m2": 2.63, "asymmetry": 0.43}, "C2": {"Vzz_1e21_V_per_m2": 2.1, "asymmetry": 0.4}, "C3": {"Vzz_1e21_V_per_m2": 3.13, "asymmetry": 0.13}, "C4": {"Vzz_1e21_V_per_m2": -3.43, "asymmetry": 0.92}, "C5": {"Vzz_1e21_V_per_m2": 2.99, "asymmetry": 0.1}, "C6": {"Vzz_1e21_V_per_m2": 2.86, "asymmetry": 0.26}, "C7": {"Vzz_1e21_V_per_m2": 2.51, "asymmetry": 0.3}, "H1": {"Vzz_1e21_V_per_m2": 2.72, "asymmetry": 0.03, "isotope": "2H", "quadrupole_coupling_size_MHz": 0.188, "highest_NQR_line_MHz": 0.143}, "H2": {"Vzz_1e21_V_per_m2": 2.69, "asymmetry": 0.04, "isotope": "2H", "quadrupole_coupling_size_MHz": 0.186, "highest_NQR_line_MHz": 0.141}, "H3": {"Vzz_1e21_V_per_m2": 2.83, "asymmetry": 0.05, "isotope": "2H", "quadrupole_coupling_size_MHz": 0.195, "highest_NQR_line_MHz": 0.149}, "H4": {"Vzz_1e21_V_per_m2": 2.87, "asymmetry": 0.06, "isotope": "2H", "quadrupole_coupling_size_MHz": 0.199, "highest_NQR_line_MHz": 0.152}, "H5": {"Vzz_1e21_V_per_m2": 2.87, "asymmetry": 0.07, "isotope": "2H", "quadrupole_coupling_size_MHz": 0.198, "highest_NQR_line_MHz": 0.152}, "H6": {"Vzz_1e21_V_per_m2": 2.84, "asymmetry": 0.07, "isotope": "2H", "quadrupole_coupling_size_MHz": 0.197, "highest_NQR_line_MHz": 0.151}, "S1": {"Vzz_1e21_V_per_m2": -28.1, "asymmetry": 0.57, "isotope": "33S", "quadrupole_coupling_size_MHz": 47.2, "highest_NQR_line_MHz": 24.8}, "S2": {"Vzz_1e21_V_per_m2": -25.8, "asymmetry": 0.67, "isotope": "33S", "quadrupole_coupling_size_MHz": 43.4, "highest_NQR_line_MHz": 23.3}, "Br": {"Vzz_1e21_V_per_m2": 71.9, "asymmetry": 0.12, "Vzz_axis": "towards a neighbouring C", "isotope": "79Br", "quadrupole_coupling_size_MHz": 537, "highest_NQR_line_MHz": 269}}}, "ground_state": {"method": "r²SCAN+rVV10", "program": "dft", "energy_above_hull_meV_per_atom": 143, "magnetic_order": "none"}, "notes_on_the_results": {"notes": ["Among the atoms of Br, Vzz lies along 4 different directions.", "By Löwdin's projections, Br's p orbital along the axis of Vzz holds 1.23 electrons, and the two across it 1.94 each on average. These counts move charge from anions to cations, so they compare only between sites with like neighbours, and to about 0.03 electron. In our tests such counts followed large changes of a gradient, but not always those of about 10%.", "Where the asymmetry is near 1, Vzz's sign and axis say little."]}, "run_times": {"this_property": ["r²SCAN+rVV10 single point with electric field gradients (62 atoms, 48 k-points): 19 s on 16 vCPUs (Intel Xeon).", "r²SCAN+rVV10 single point (62 atoms, 48 k-points): 48 s on 16 vCPUs (Intel Xeon).", "Together these used 18 vCPU-minutes."]}}